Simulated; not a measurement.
{"material": "amorphous Zr₄₆Sc₂₂Hf₁₈Al₁₄ oxide", "family": "amorphous high-κ oxides", "design": {"base": "Zr", "second": "Al", "second_percent": 14, "third": "Hf", "third_percent": 18, "fourth": "Sc", "fourth_percent": 22, "nitrogen": 0}, "nominal_atomic_percent": {"Al": 4.96, "Hf": 6.38, "O": 64.54, "Sc": 7.8, "Zr": 16.31}, "method": "One cell of this glass, which learned potentials quenched from the melt and DFT then relaxed. One cell's values scatter about the glass's. Springs kept the hot anions from pairing. So fast a quench leaves more disorder than a real glass has, and the composition may really crystallise or unmix. VASP then calculated the cells in r²SCAN+rVV10 at one k-point, without spin. A learned potential proposes how the ions follow a strain or a field, and directions in which it slides are pinned. That can leave one cell's modulus a fifth too high. The moduli are Voigt's averages, an upper bound. Neighbours are counted within 1.32 times the cation's usual distance to its three nearest anions, and their means are over the cations. The mean bond length averages each kind of bond's median. The formation energy is from the elements' crystals and molecules, with no correction. The electrons' responses are plain r²SCAN's. The spectrum is of independent electrons on a finer mesh, with the empty bands raised by HSE06's shift. Tauc's line is fitted where α is 30,000 to 200,000 per cm, and no gap is given where it ends well below the cells' lowest transitions. The index is at 633 nm, from ε∞ in a finite field, with that spectrum's dispersion.", "check_against_measurements": {"summary": "Against measurements on dense films and bulk glasses of oxides and oxynitrides, this method's mean error, and its root-mean-square error in a change, were: density 1% low and 5% (45 cases); Young's modulus 18% low and 21% (29 cases); index 1% high and 3% (34 cases); dielectric constant κ 3% low and 37% (76 cases); Tauc gap 13% low and 23% (31 cases, and 1 with no value). Over amorphous materials of all sorts, they were 1% high and 2% for 50 bond lengths, and 1% high and 13% for 53 coordination numbers. No formation energy or thermal conductivity was compared.", "properties": {"density": {"bar": "met", "least_change_taken_as_resolved": "12%"}, "Young's modulus": {"bar": "missed, with an error in a change of 21% (23% among films), against a bar of 11% and 64% for predicting no change", "least_change_taken_as_resolved": "26%"}, "refractive index": {"bar": "missed, with an error in a change of 4.1% among films, against a bar of 3.5% and 19% for predicting no change", "least_change_taken_as_resolved": "7%"}, "dielectric constant κ": {"bar": "missed, with an error in a change of 37% (45% among films), against a bar of 15% and 90% for predicting no change", "least_change_taken_as_resolved": "57%"}, "Tauc gap": {"bar": "missed, with an error in a change of 23%, against a bar of 9% and 39% for predicting no change", "least_change_taken_as_resolved": "26%"}, "mean bond length": {"bar": "missed, with an error in a change of 2.7% among films, against a bar of 2% and 22% for predicting no change", "least_change_taken_as_resolved": "4%"}, "mean coordination number": {"bar": "missed, with an error in a change of 13% (15% among films), against a bar of 10% and 69% for predicting no change", "least_change_taken_as_resolved": "17%"}}}, "known_limit": "In the comparison with measurements, five of nine films with much La or Zr had a calculated κ of 1.6 to 1.8 times the measured one, though two of LaLuO₃ had a third too little. So a rise in κ that comes from adding either may not be real.", "atoms_in_the_cell": {"Al": 4, "Hf": 6, "O": 62, "Sc": 8, "Zr": 16}, "density_g_per_cm3": 5.6, "youngs_modulus_gpa": 134.064, "mean_coordination": 6.0, "mean_bond_length_angstrom": 2.093, "formation_energy_ev_per_atom": -3.642, "static_dielectric_constant": 19.784, "refractive_index": 2.091, "tauc_gap_ev": 5.293, "bulk_modulus_gpa": 114.761, "shear_modulus_gpa": 51.354, "electronic_dielectric_constant": 4.237, "hse06_gap_between_levels_at_gamma_ev": 5.118, "failures": [], "structure_from_the_learned_potential": {"cubic_cell_side_angstrom": 10.596, "positions_angstrom": {"Al": [[2.877, 0.95, 0.322], [10.162, 10.032, 8.251], [10.587, 0.016, 3.383], [3.122, 6.904, 4.889]], "Hf": [[1.641, 2.611, 3.057], [10.18, 7.909, 0.17], [7.065, 9.125, 6.91], [10.282, 1.06, 0.155], [8.786, 4.456, 3.833], [4.194, 9.903, 8.879]], "O": [[6.039, 10.345, 8.254], [3.43, 3.979, 9.817], [8.803, 10.578, 3.383], [6.975, 8.309, 3.49], [0.394, 1.041, 2.033], [7.628, 2.017, 6.785], [3.675, 3.665, 2.771], [6.056, 5.91, 1.036], [9.444, 2.836, 0.204], [1.796, 6.1, 4.084], [0.302, 8.921, 3.914], [7.215, 7.306, 8.045], [4.27, 8.948, 2.367], [0.252, 6.077, 0.856], [3.341, 6.151, 1.379], [0.632, 4.31, 9.357], [2.819, 9.854, 10.418], [2.578, 3.777, 7.221], [8.466, 6.642, 10.547], [0.051, 3.432, 6.715], [9.328, 6.512, 3.579], [6.786, 8.387, 0.717], [1.345, 8.226, 1.35], [8.473, 9.694, 8.292], [4.584, 6.44, 4.064], [0.588, 9.368, 7.005], [0.282, 6.319, 6.468], [0.96, 0.897, 4.541], [5.467, 5.068, 6.494], [8.492, 10.034, 5.719], [4.37, 1.158, 10.001], [5.802, 2.968, 1.444], [5.02, 2.893, 7.744], [10.361, 7.351, 8.751], [8.526, 4.602, 1.78], [2.553, 1.105, 7.157], [9.172, 8.431, 1.861], [8.181, 0.651, 0.489], [8.052, 4.922, 5.871], [5.525, 8.07, 5.876], [3.052, 9.033, 7.51], [3.05, 1.29, 2.04], [7.082, 2.724, 9.413], [5.532, 2.477, 4.769], [8.532, 4.807, 8.51], [0.125, 3.859, 4.007], [1.333, 3.701, 1.504], [3.739, 0.547, 4.727], [10.577, 9.739, 9.975], [4.682, 8.157, 9.753], [6.792, 5.368, 3.511], [8.052, 2.596, 3.478], [3.014, 8.649, 4.841], [2.561, 3.148, 4.847], [2.496, 6.512, 9.199], [6.155, 0.365, 3.015], [8.175, 7.507, 5.856], [1.518, 1.661, 10.08], [2.873, 6.26, 6.512], [10.015, 1.219, 8.53], [5.729, 5.107, 9.079], [6.062, 10.475, 5.607]], "Sc": [[7.466, 9.825, 1.781], [9.49, 4.788, 10.447], [0.61, 7.056, 2.86], [7.822, 2.646, 1.378], [7.733, 1.005, 8.674], [7.713, 6.74, 1.955], [3.938, 5.101, 8.053], [5.172, 3.007, 9.935]], "Zr": [[2.056, 10.252, 5.758], [7.471, 1.107, 4.878], [6.929, 3.86, 7.52], [1.624, 7.485, 7.696], [4.867, 5.197, 2.456], [9.068, 6.361, 7.419], [4.804, 1.91, 2.952], [8.879, 8.564, 4.257], [4.965, 9.346, 4.255], [3.336, 8.178, 0.895], [2.017, 4.98, 0.18], [6.417, 6.965, 9.875], [6.393, 6.311, 5.285], [3.917, 2.316, 6.131], [1.072, 2.703, 8.225], [1.276, 4.597, 5.683]]}}, "structure_relaxed_by_dft": {"cubic_cell_side_angstrom": 10.577, "positions_angstrom": {"Al": [[2.869, 0.931, 0.335], [10.141, 10.022, 8.226], [10.574, 0.016, 3.377], [3.125, 6.892, 4.884]], "Hf": [[1.621, 2.601, 3.056], [10.155, 7.904, 0.165], [7.056, 9.116, 6.885], [10.259, 1.063, 0.152], [8.761, 4.452, 3.828], [4.178, 9.908, 8.848]], "O": [[6.03, 10.336, 8.235], [3.407, 3.972, 9.79], [8.793, 10.557, 3.371], [6.958, 8.306, 3.467], [0.389, 1.039, 2.028], [7.607, 2.0, 6.794], [3.621, 3.644, 2.74], [6.024, 5.932, 1.036], [9.425, 2.833, 0.197], [1.795, 6.089, 4.09], [0.309, 8.902, 3.894], [7.186, 7.282, 7.997], [4.273, 8.921, 2.338], [0.243, 6.067, 0.86], [3.311, 6.126, 1.415], [0.633, 4.31, 9.34], [2.807, 9.827, 10.38], [2.595, 3.778, 7.211], [8.445, 6.636, 10.521], [0.064, 3.418, 6.711], [9.315, 6.497, 3.555], [6.781, 8.387, 0.692], [1.345, 8.212, 1.325], [8.455, 9.666, 8.282], [4.579, 6.397, 4.068], [0.593, 9.351, 6.991], [0.294, 6.298, 6.463], [0.965, 0.897, 4.533], [5.444, 5.037, 6.498], [8.493, 10.021, 5.711], [4.367, 1.155, 10.007], [5.769, 3.008, 1.478], [5.023, 2.865, 7.762], [10.331, 7.338, 8.731], [8.498, 4.6, 1.765], [2.574, 1.095, 7.162], [9.147, 8.419, 1.853], [8.164, 0.652, 0.468], [8.041, 4.902, 5.846], [5.518, 8.054, 5.854], [3.055, 9.011, 7.48], [3.027, 1.259, 2.05], [7.071, 2.728, 9.439], [5.53, 2.486, 4.77], [8.514, 4.8, 8.491], [0.126, 3.869, 4.006], [1.279, 3.676, 1.494], [3.745, 0.554, 4.71], [10.555, 9.726, 9.949], [4.68, 8.152, 9.709], [6.787, 5.362, 3.502], [8.048, 2.592, 3.461], [3.022, 8.632, 4.818], [2.561, 3.121, 4.839], [2.489, 6.529, 9.221], [6.143, 0.378, 2.994], [8.166, 7.493, 5.83], [1.525, 1.657, 10.068], [2.88, 6.262, 6.511], [9.993, 1.222, 8.52], [5.713, 5.092, 9.076], [6.057, 10.46, 5.586]], "Sc": [[7.45, 9.812, 1.771], [9.472, 4.776, 10.418], [0.619, 7.023, 2.838], [7.79, 2.66, 1.361], [7.703, 0.99, 8.704], [7.694, 6.723, 1.946], [3.928, 5.115, 8.053], [5.154, 3.015, 9.936]], "Zr": [[2.072, 10.231, 5.739], [7.47, 1.117, 4.877], [6.923, 3.839, 7.521], [1.622, 7.478, 7.692], [4.863, 5.152, 2.447], [9.055, 6.348, 7.387], [4.764, 1.891, 2.974], [8.867, 8.548, 4.234], [4.97, 9.322, 4.22], [3.336, 8.14, 0.86], [2.003, 4.963, 0.208], [6.412, 6.96, 9.844], [6.37, 6.286, 5.286], [3.926, 2.326, 6.142], [1.095, 2.694, 8.221], [1.289, 4.581, 5.673]]}}, "run_times": ["melt and quench on the learned potential PET-MAD-S 1.6 (with VASP's single points, to correct its pressure), 6 runs (96 to 101 atoms): 3,001 to 7,954 s each on 4 vCPUs (AMD EPYC, Intel Xeon).", "r²SCAN+rVV10 relaxation in VASP, 6 runs (96 to 101 atoms): 304 to 2,098 s each on 16 vCPUs (AMD EPYC, Intel Xeon).", "r²SCAN response to a field in VASP, 4 runs (96 to 101 atoms): 1,103 to 2,402 s each on 16 vCPUs (AMD EPYC).", "r²SCAN+rVV10 force constants in VASP, 4 runs (96 to 101 atoms): 690 to 1,096 s each on 16 vCPUs (AMD EPYC, Intel Xeon).", "r²SCAN+rVV10 elastic constants in VASP, 6 runs (96 to 101 atoms): 763 to 1,157 s each on 16 vCPUs (AMD EPYC).", "HSE06 levels in VASP, 4 runs (96 to 101 atoms): 127 to 237 s each on 16 vCPUs (AMD EPYC).", "r²SCAN optical spectrum in VASP, 4 runs (96 to 101 atoms): 633 to 1,221 s each on 16 vCPUs (AMD EPYC, Intel Xeon)."]}